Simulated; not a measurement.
{"subject": "A step of wet etching: the Si–O bond of Si(CH₂Cl)(CH₃)₂–OSiH₃, attacked in water by HF, with 3 further water molecules", "context": "The cluster is a free molecule that stands for one site of a silylated oxide or low-k film, with no lattice to hold it. The etchant is met in dilute HF. Clusters and etchants are crossed systematically, so this needn't be a workable etch, and one step's rate isn't a film's etch rate.", "cluster_smiles": "C[Si:1](C)(CCl)[O:2][SiH3]", "etchant_smiles": "[FH:3]", "numbered_atoms": "1 is the centre, 2 leaves it, and 3 or an atom like it attacks. Protons on N, O, S and halogens are free to move, so the names are of the starting forms.", "total_charge": 0, "method": {"search": "A learned potential (OrbMol-v2), with a correction for the solvent that we fitted to DFT, searched at random for the complexes, intermediates and saddles, with protons passing directly or by way of the other molecules. It kept only paths on which the named etchant breaks the named bond, though a water may bind the centre too, and which leave the cluster's other bonds whole. So an attack by another of the molecules, on another bond or on a capping group may be faster. Most of that search ran on a quicker network that we taught to copy the potential, which then refined the lowest. All structures are closed shells, so no path by way of radicals, or of the solid's own electrons and holes, was searched.", "structures_and_vibrations": "B3LYP-D4 in PySCF, in a C-PCM continuum of water with SMD's radii (but at least 2 Å for metals), then converged the lowest candidates, followed each saddle downhill to both its ends by relaxations in short steps, and gave the vibrations, by differences of its forces. Its basis is def2-SVP on H to F, and def2-TZVP on heavier atoms without the main groups' f functions, with diffuse functions on N, chalcogens and halogens. Every structure, vibration and energy here is from DFT or beyond. ", "energies": "Final energies are single points by PySCF, in the def2-TZVPD basis with density fitting, in SMD's continuum of water at 25 °C, with SMD18's radii for Br and I and at least 2 Å for each metal. Elements past Kr have def2's scalar-relativistic core potentials, and there is no other relativity, no spin–orbit coupling and no counterpoise correction. The second continuum is C-PCM, with 1.2 times the van der Waals radii (1.32 Å for H, and at least 2.4 Å for metals) and no surface tensions. The values in a vacuum are on the same structures. There most ions with two or more negative charges don't bind their last electrons, which only the basis holds in. CCSD(T) is a composite estimate of its basis limit in a vacuum, with ωB97M-V's solvation energy added: Hartree–Fock in quadruple zeta, MP2's correlation extrapolated from triple and quadruple zeta (both by PySCF), and Psi4's DLPNO-CCSD(T) less its local MP2 in triple zeta, with its normal cut-offs, but for a tight one on pairs and looser ones on triples. The bases are jun-cc-pV(n+d)Z for H, B to F and Al to Cl, cc-pwCVnZ for the d block, and aug-cc-pwCVnZ less its highest diffuse shell for the heavier p block, with core potentials from Cu on. The d block's outer cores and the heavier p block's d shells are correlated, and other cores are frozen. On 14 small reactions of ours, the local approximation was 0.014 eV (0.6% of their mean size) from canonical CCSD(T) on average, and at most 0.04 eV (3%), and bound every complex a little too weakly.", "charges_and_bond_orders": "Charges, Wiberg's bond orders (both in intrinsic atomic orbitals) and frontier levels are ωB97M-V's in SMD. Atoms are numbered by their lines in that point's own structure, and angles are in degrees.", "free_energies": "A free energy adds to each method's energy the zero-point and thermal terms of a rigid rotor and harmonic oscillator, with Grimme's free-rotor entropy for soft modes, at 1 mol/L. Each state is the lowest arrangement that was found for it, with no symmetry number or entropy of conformers, so values are for one bond. Changes of conformer and of hydrogen bonds, the moves of protons away from an intermediate's centre or within the reactants' and products' complexes, and a metal's uptake of water are all taken to be fast.", "barriers_and_rates": "The barrier is the largest rise in free energy along the path, from the separate reactants, their complex, or any intermediate that is reached before that rise's top. B3LYP-D4, with estimated thermal terms, judges which minima off the path are so reached. But where such a minimum seemed deep enough to raise the barrier, and its way in lay within about 30 kJ/mol of that top, ωB97M-V at 25 °C settles it for all methods. Every method's barrier is along the path that is lowest by ωB97M-V, which needn't be its own lowest. Rates are Eyring's, with no tunnelling or recrossing. The continuum is that of pure water at 25 °C at every temperature, which is a rough stand-in for a hot or concentrated bath, and its own entropy is counted in the energy. Bringing molecules together costs a gas's entropy here, so a barrier from the separate reactants probably grows too fast with temperature, by roughly 15 kJ/mol in 100 K, and these rates give no reliable activation energy."}, "known_errors": "These calculations missed their check against measurements, in every method. On 31 measured rates of molecules in water, ωB97M-V's barriers are 13 kJ/mol (17%) off on average, which is over a hundredfold in rate. It orders 49 of 53 clearly different pairs of molecules' rates rightly, but its differences are about as far off as the measured ones are large. Against 19 etch rates of Si, Ge and their compounds, each taken as one site's barrier, it's 27 kJ/mol (30%) off, and orders only 16 of 21 clear pairs rightly, so it doesn't predict selectivities. Its 22 activation energies are 30 kJ/mol (51%) too low on average. No molecule tested an oxidation, fluoride's attack on Si, or any bond of Si or Ge but Si–O, and nothing tested HfO₂, ZrO₂, a low-k film or any III–V compound but AlN. For Si–O bonds, ωB97M-V's barriers are 13 kJ/mol (19%) too high on average for four methylsiloxanes with H₃O⁺ and OH⁻, but 30 (30%) too low against six etch rates of silica. In our own tests, three new searches in place of the one, with an earlier and less thorough way of following them up, moved 102 barriers by 4 kJ/mol (6%) on average, 13 of them by over 10, and by at most 26. Converging and vibrating the structures again in a triple-zeta basis on every atom moved 21 smaller cases' barriers by 1.2 kJ/mol (1.4%) on average, and by at most 4. The forces leave out the grid's response. Adding it, on a finer grid, moved 34 structures' free energies by 0.3 kJ/mol on average (0.4% of a typical barrier), and by at most 3.", "separate_reactants": {"about": "The zero of every level is the cluster alone at 1 mol/L, and the etchant together with its waters at 1 mol/L, each in the continuum.", "cluster": {"centre": "Si2", "centre's_charge": 1.59, "centre's_neighbours": [{"atoms": "Si2–O6", "group": "O(Si), which leaves", "length_ang": 1.657, "bond_order": 0.73, "charge": -1.0, "hydrogen_bonds_accepted": 0}, {"atoms": "Si2–C1", "group": "CH₃", "length_ang": 1.857, "bond_order": 0.84, "charge": -0.91, "angle_from_the_leaving_atom": 108}, {"atoms": "Si2–C3", "group": "CH₃", "length_ang": 1.858, "bond_order": 0.84, "charge": -0.92, "angle_from_the_leaving_atom": 110}, {"atoms": "Si2–C4", "group": "CH₂(Cl)", "length_ang": 1.888, "bond_order": 0.77, "charge": -0.68, "angle_from_the_leaving_atom": 107}], "highest_filled_eV": -9.965, "lowest_empty_eV": 0.876}, "etchant_with_its_waters": {"molecules": "HF + 3 H₂O", "highest_filled_eV": -11.694}}, "mechanism": "associative: the centre takes a new group, and the bond breaks afterwards", "lowest_path_found": [{"point": "the reactants' complex", "molecules": "Si₂C₃H₁₁OCl + HF + 3 H₂O", "free_energy_at_25_C_kJ_per_mol": {"ωB97M-V": 31.3, "PBE0-D3(BJ)": 28.3, "r²SCAN-D4": 28.7, "LC-ωPBE-D3(BJ)": 30.3, "ωB97M-V in C-PCM": 35.5}, "energy_without_thermal_terms_by_ωB97M-V_kJ_per_mol": -21.1, "centre": "Si2", "centre's_charge": 1.57, "centre's_neighbours": [{"atoms": "Si2–O6", "group": "O(Si), which leaves", "length_ang": 1.677, "bond_order": 0.69, "charge": -0.99, "hydrogen_bonds_accepted": 1}, {"atoms": "Si2–C1", "group": "CH₃", "length_ang": 1.856, "bond_order": 0.86, "charge": -0.91, "angle_from_the_leaving_atom": 109}, {"atoms": "Si2–C3", "group": "CH₃", "length_ang": 1.855, "bond_order": 0.84, "charge": -0.9, "angle_from_the_leaving_atom": 108}, {"atoms": "Si2–C4", "group": "CH₂(Cl)", "length_ang": 1.883, "bond_order": 0.79, "charge": -0.67, "angle_from_the_leaving_atom": 106}]}, {"point": "saddle 1", "what": "Between the two ends of its descents, Si2–F8 forms, H28 moves from F8 to O11 and H29 moves from O11 to O10.", "unstable_mode_per_cm": "506i", "that_mode_mostly_changes": ["O11–H29", "O10–H29"], "free_energy_at_25_C_kJ_per_mol": {"ωB97M-V": 98.6, "PBE0-D3(BJ)": 103.4, "r²SCAN-D4": 92.2, "LC-ωPBE-D3(BJ)": 103.1, "ωB97M-V in C-PCM": 114.1}, "energy_without_thermal_terms_by_ωB97M-V_kJ_per_mol": 39.0, "note": "By ωB97M-V, with the thermal terms, it lies under a neighbouring minimum, and so is no barrier from that side.", "centre": "Si2", "centre's_charge": 1.53, "centre's_neighbours": [{"atoms": "Si2–O6", "group": "O(Si), which leaves", "length_ang": 1.826, "bond_order": 0.48, "charge": -1.02, "hydrogen_bonds_accepted": 1}, {"atoms": "Si2–C1", "group": "CH₃", "length_ang": 1.875, "bond_order": 0.84, "charge": -0.89, "angle_from_the_leaving_atom": 97}, {"atoms": "Si2–C3", "group": "CH₃", "length_ang": 1.889, "bond_order": 0.83, "charge": -0.87, "angle_from_the_leaving_atom": 92}, {"atoms": "Si2–C4", "group": "CH₂(Cl)", "length_ang": 1.927, "bond_order": 0.77, "charge": -0.63, "angle_from_the_leaving_atom": 90}, {"atoms": "Si2–F8", "group": "F", "length_ang": 1.937, "bond_order": 0.32, "charge": -0.65, "hydrogen_bonds_accepted": 1, "angle_from_the_leaving_atom": 170}], "other_changing_bonds": [{"atoms": "F8–H28", "length_ang": 1.508, "bond_order": 0.16}, {"atoms": "O10–H29", "length_ang": 1.179, "bond_order": 0.45}, {"atoms": "O11–H29", "length_ang": 1.246, "bond_order": 0.39}]}, {"point": "intermediate 1", "what": "an adduct", "molecules": "Si₂C₃H₁₁OClF⁻ + H₃O⁺ + 2 H₂O", "free_energy_at_25_C_kJ_per_mol": {"ωB97M-V": 99.8, "PBE0-D3(BJ)": 105.4, "r²SCAN-D4": 94.4, "LC-ωPBE-D3(BJ)": 104.6, "ωB97M-V in C-PCM": 116.7}, "energy_without_thermal_terms_by_ωB97M-V_kJ_per_mol": 34.0, "centre": "Si2", "centre's_charge": 1.54, "centre's_neighbours": [{"atoms": "Si2–O6", "group": "O(Si), which leaves", "length_ang": 1.795, "bond_order": 0.51, "charge": -1.01, "hydrogen_bonds_accepted": 1}, {"atoms": "Si2–C1", "group": "CH₃", "length_ang": 1.876, "bond_order": 0.83, "charge": -0.89, "angle_from_the_leaving_atom": 99}, {"atoms": "Si2–C3", "group": "CH₃", "length_ang": 1.888, "bond_order": 0.83, "charge": -0.87, "angle_from_the_leaving_atom": 92}, {"atoms": "Si2–C4", "group": "CH₂(Cl)", "length_ang": 1.926, "bond_order": 0.76, "charge": -0.64, "angle_from_the_leaving_atom": 94}, {"atoms": "Si2–F8", "group": "F", "length_ang": 1.966, "bond_order": 0.3, "charge": -0.67, "hydrogen_bonds_accepted": 1, "angle_from_the_leaving_atom": 169}]}, {"point": "saddle 2", "what": "Between the two ends of its descents, Si2–O6 breaks, H24 moves from O9 to O6 and H28 moves from O11 to O9.", "unstable_mode_per_cm": "584i", "that_mode_mostly_changes": ["O9–H28", "O11–H28"], "free_energy_at_25_C_kJ_per_mol": {"ωB97M-V": 95.0, "PBE0-D3(BJ)": 99.2, "r²SCAN-D4": 88.2, "LC-ωPBE-D3(BJ)": 98.7, "ωB97M-V in C-PCM": 110.0}, "energy_without_thermal_terms_by_ωB97M-V_kJ_per_mol": 37.5, "note": "By ωB97M-V, with the thermal terms, it lies under a neighbouring minimum, and so is no barrier from that side.", "centre": "Si2", "centre's_charge": 1.54, "centre's_neighbours": [{"atoms": "Si2–O6", "group": "O(Si), which leaves", "length_ang": 1.838, "bond_order": 0.47, "charge": -1.0, "hydrogen_bonds_accepted": 1}, {"atoms": "Si2–C1", "group": "CH₃", "length_ang": 1.876, "bond_order": 0.83, "charge": -0.89, "angle_from_the_leaving_atom": 98}, {"atoms": "Si2–C3", "group": "CH₃", "length_ang": 1.89, "bond_order": 0.83, "charge": -0.88, "angle_from_the_leaving_atom": 90}, {"atoms": "Si2–C4", "group": "CH₂(Cl)", "length_ang": 1.928, "bond_order": 0.77, "charge": -0.64, "angle_from_the_leaving_atom": 91}, {"atoms": "Si2–F8", "group": "F", "length_ang": 1.895, "bond_order": 0.35, "charge": -0.66, "hydrogen_bonds_accepted": 1, "angle_from_the_leaving_atom": 169}], "other_changing_bonds": [{"atoms": "O6–H24", "length_ang": 1.571, "bond_order": 0.16}, {"atoms": "O9–H24", "length_ang": 1.022, "bond_order": 0.67}, {"atoms": "O9–H28", "length_ang": 1.229, "bond_order": 0.4}, {"atoms": "O11–H28", "length_ang": 1.194, "bond_order": 0.43}], "other_imaginary_modes_counted_as_real_per_cm": ["25i"]}, {"point": "the products' complex", "molecules": "SiC₃H₈ClF + SiH₄O + 3 H₂O", "free_energy_at_25_C_kJ_per_mol": {"ωB97M-V": 21.3, "PBE0-D3(BJ)": 21.8, "r²SCAN-D4": 20.5, "LC-ωPBE-D3(BJ)": 26.2, "ωB97M-V in C-PCM": 26.6}, "energy_without_thermal_terms_by_ωB97M-V_kJ_per_mol": -31.1, "centre": "Si2", "centre's_charge": 1.64, "centre's_neighbours": [{"atoms": "Si2–O6", "group": "OH(Si), which leaves", "length_ang": 4.434, "bond_order": 0, "charge": -0.91, "hydrogen_bonds_accepted": 1}, {"atoms": "Si2–C1", "group": "CH₃", "length_ang": 1.847, "bond_order": 0.86, "charge": -0.92}, {"atoms": "Si2–C3", "group": "CH₃", "length_ang": 1.85, "bond_order": 0.85, "charge": -0.91}, {"atoms": "Si2–C4", "group": "CH₂(Cl)", "length_ang": 1.881, "bond_order": 0.79, "charge": -0.68}, {"atoms": "Si2–F8", "group": "F", "length_ang": 1.651, "bond_order": 0.6, "charge": -0.58, "hydrogen_bonds_accepted": 1}]}], "barrier": {"at_25_C_kJ_per_mol": {"ωB97M-V": 99.8, "PBE0-D3(BJ)": 105.4, "r²SCAN-D4": 94.4, "LC-ωPBE-D3(BJ)": 104.6, "ωB97M-V in C-PCM": 116.7}, "range_over_the_methods_kJ_per_mol": 22.3, "that_range_as_percent_of_ωB97M-V's_barrier": 22, "by_ωB97M-V_it_runs": "from the separate reactants to intermediate 1", "its_parts_by_ωB97M-V_kJ_per_mol": {"energy_in_a_vacuum": 75.1, "the_continuum": -41.2, "zero_point_energy": 11.0, "thermal_enthalpy": -1.3, "minus_T_times_entropy": 56.2}, "the_same_rise_by_the_structures'_B3LYP-D4_kJ_per_mol": 112.9}, "rates": [{"celsius": 25, "barrier_by_ωB97M-V_kJ_per_mol": 99.8, "log10_of_the_rate_per_second_with_1_mol_per_L_of_etchant": {"ωB97M-V": -4.7, "PBE0-D3(BJ)": -5.7, "r²SCAN-D4": -3.7, "LC-ωPBE-D3(BJ)": -5.5, "ωB97M-V in C-PCM": -7.7}, "log10_of_the_dilute_rate_constant_from_the_separate_reactants_by_ωB97M-V_L_per_mol_s": -4.7}, {"celsius": 80, "barrier_by_ωB97M-V_kJ_per_mol": 110.4, "log10_of_the_rate_per_second_with_1_mol_per_L_of_etchant": {"ωB97M-V": -3.5, "PBE0-D3(BJ)": -4.3, "r²SCAN-D4": -2.7, "LC-ωPBE-D3(BJ)": -4.2, "ωB97M-V in C-PCM": -6.0}}], "net_reaction": {"about": "That bond's reaction with the neutral reagent, between separate molecules in the continuum with no explicit water, each at 1 mol/L but for water, which is pure. Against eight measured equilibria, ωB97M-V's net reactions are 28 kJ/mol (109%) too favourable for the four in which HF replaces a borate's OH, and 6 (47%) off on average for the rest. Against the NBS tables (Wagman et al., J. Phys. Chem. Ref. Data 11, Suppl. 2, 1982), ωB97M-V in SMD hydrates a lone HF 14 kJ/mol (43%) too weakly, and a water 4 kJ/mol (16%) too strongly, which by itself makes the side with HF too high.", "smiles": "C[Si](C)(CCl)O[SiH3] + F >> C[Si](C)(F)CCl + O[SiH3]", "free_energy_at_25_C_kJ_per_mol": {"ωB97M-V": -31.1, "PBE0-D3(BJ)": -29.1, "r²SCAN-D4": -34.0, "LC-ωPBE-D3(BJ)": -27.6, "CCSD(T)": -28.6, "ωB97M-V in C-PCM": -27.6}, "energy_without_thermal_terms_by_ωB97M-V_kJ_per_mol": -23.9}, "other_saddles_or_held_points": {"about": "These are the structures' own B3LYP-D4 energies, with no thermal terms, above the reactants' complex. None is on the paths above.", "list": [{"between": ["the reactants' complex", "the products' complex"], "is_a_saddle": true, "energy_kJ_per_mol": 94.5, "changing_bonds_ang": ["Si–O 2.02", "Si–F 1.76", "O–H 1.03", "O–H 1.54"]}, {"between": ["the reactants' complex", "an adduct"], "is_a_saddle": true, "energy_kJ_per_mol": 100.1, "changing_bonds_ang": ["Si–F 1.86", "O–H 1.04", "O–H 1.50", "O–H 2.73"]}]}, "starts_in_the_search": 9989, "series": ["Si(CH₃)₂R–OSiH₃, in which what changes is the group R on the centre", "Si(CH₂Cl)(CH₃)₂–OSiH₃ with each etchant"], "structures_ang": {"the separate cluster": ["C -0.758 1.042 1.880", "Si -0.180 -0.002 0.457", "C 1.133 -1.222 0.944", "C -1.672 -0.904 -0.266", "Cl -1.213 -1.819 -1.777", "O 0.403 1.002 -0.726", "Si 1.142 1.076 -2.189", "H -1.189 0.407 2.672", "H -1.528 1.763 1.559", "H 0.085 1.605 2.314", "H 1.471 -1.816 0.081", "H 2.007 -0.701 1.368", "H 0.745 -1.917 1.708", "H -2.473 -0.210 -0.557", "H -2.088 -1.643 0.434", "H 0.132 1.167 -3.271", "H 1.990 2.292 -2.217", "H 1.993 -0.119 -2.412"], "the reactants' complex": ["C 3.233 0.381 0.496", "Si 1.529 -0.025 -0.116", "C 1.529 -0.998 -1.696", "C 0.507 1.536 -0.374", "Cl 0.312 2.473 1.176", "O 0.719 -0.919 1.047", "Si 0.967 -1.416 2.607", "F -3.193 0.401 1.403", "O -1.947 -1.308 0.272", "O -2.265 -0.290 -2.200", "O -3.229 1.944 -0.904", "H 3.203 0.974 1.424", "H 3.776 0.965 -0.266", "H 3.807 -0.540 0.691", "H 1.980 -0.411 -2.512", "H 0.504 -1.270 -1.993", "H 2.112 -1.926 -1.577", "H -0.507 1.307 -0.727", "H 0.980 2.215 -1.097", "H 1.972 -2.505 2.637", "H -0.331 -1.912 3.118", "H 1.443 -0.286 3.440", "H -1.000 -1.226 0.525", "H -1.997 -1.023 -0.682", "H -2.642 -0.352 0.943", "H -2.607 0.572 -1.857", "H -1.415 -0.078 -2.616", "H -4.133 2.207 -1.136", "H -3.307 1.512 -0.028"], "saddle 1": ["C -1.645 2.258 0.172", "Si -0.496 0.807 -0.132", "C 1.170 1.168 -0.944", "C -1.258 -0.937 0.170", "Cl -3.059 -1.005 -0.152", "O 0.263 0.765 1.528", "Si -0.229 1.073 3.049", "F -1.133 0.578 -1.946", "O 1.879 -1.390 1.020", "O 1.625 -2.391 -1.387", "O 0.076 -1.392 -2.961", "H -1.057 3.136 0.486", "H -2.229 2.532 -0.718", "H -2.354 2.032 0.986", "H 1.033 1.901 -1.755", "H 1.897 1.570 -0.224", "H 1.609 0.268 -1.400", "H -0.820 -1.710 -0.472", "H -1.156 -1.260 1.211", "H -0.320 2.535 3.318", "H -1.566 0.483 3.340", "H 0.749 0.488 4.005", "H 1.651 -2.078 1.664", "H -0.586 -2.062 -3.200", "H 1.340 -0.599 1.284", "H 2.517 -2.334 -1.769", "H 1.673 -1.959 -0.467", "H -0.435 -0.598 -2.582", "H 0.862 -1.880 -2.126"], "intermediate 1": ["C -1.359 1.078 -2.223", "Si -0.290 0.405 -0.837", "C 0.728 -1.137 -1.230", "C -0.031 1.637 0.621", "Cl -1.350 1.781 1.883", "O -1.531 -0.564 0.024", "Si -3.150 -0.652 0.169", "F 1.282 1.409 -1.460", "O -0.009 -1.529 2.041", "O 3.215 0.672 0.093", "O 2.356 -0.631 2.044", "H -2.052 1.845 -1.838", "H -1.973 0.275 -2.665", "H -0.761 1.535 -3.025", "H 1.370 -0.986 -2.110", "H 0.059 -1.990 -1.418", "H 1.381 -1.414 -0.388", "H 0.069 2.648 0.212", "H 0.881 1.419 1.189", "H -3.706 -1.671 -0.765", "H -3.832 0.635 -0.127", "H -3.506 -1.069 1.551", "H 0.036 -2.490 1.924", "H -0.621 -1.204 1.323", "H 3.828 0.125 -0.422", "H 2.677 -0.087 1.184", "H 2.505 0.971 -0.551", "H 1.367 -0.973 1.986", "H 2.419 -0.038 2.814"], "saddle 2": ["C -1.574 1.030 -2.111", "Si -0.299 0.449 -0.864", "C 0.672 -1.116 -1.289", "C 0.037 1.677 0.584", "Cl -1.360 2.036 1.711", "O -1.424 -0.552 0.189", "Si -3.030 -0.777 0.363", "F 1.107 1.431 -1.670", "O 0.111 -1.326 2.129", "O 3.195 0.738 -0.180", "O 2.434 -0.689 1.878", "H -1.103 1.454 -3.010", "H -2.222 1.807 -1.671", "H -2.228 0.200 -2.428", "H 1.349 -0.975 -2.143", "H -0.034 -1.928 -1.524", "H 1.276 -1.456 -0.434", "H 0.324 2.656 0.186", "H 0.850 1.332 1.236", "H -3.826 0.446 0.087", "H -3.309 -1.218 1.756", "H -3.522 -1.841 -0.557", "H 0.068 -2.295 2.179", "H -0.513 -1.048 1.369", "H 3.623 1.547 0.142", "H 2.971 -1.498 1.835", "H 2.467 1.047 -0.779", "H 1.283 -0.997 1.954", "H 2.677 -0.134 1.060"], "the products' complex": ["C -1.970 -2.863 1.457", "Si -1.305 -1.434 0.495", "C -2.551 -0.130 0.083", "C 0.193 -0.648 1.317", "Cl 1.498 -1.865 1.690", "O 0.762 2.168 -1.061", "Si -0.346 3.185 -0.374", "F -0.744 -2.027 -0.941", "O 3.105 -0.877 -1.200", "O 0.799 -0.171 -2.538", "O 3.097 1.556 0.052", "H -1.202 -3.636 1.618", "H -2.824 -3.319 0.931", "H -2.321 -2.514 2.443", "H -3.453 -0.585 -0.357", "H -2.849 0.418 0.992", "H -2.143 0.594 -0.639", "H 0.653 0.120 0.682", "H -0.084 -0.184 2.274", "H -1.525 3.190 -1.270", "H -0.745 2.715 0.977", "H 0.197 4.563 -0.254", "H 3.187 0.651 -0.343", "H 2.290 -0.688 -1.730", "H 2.810 -1.499 -0.515", "H 0.654 0.671 -2.047", "H 0.161 -0.798 -2.156", "H 3.026 1.410 1.007", "H 1.630 1.995 -0.592"]}, "run_times": ["search by a learned potential (OrbMol-v2) plus a model of solvation (29 atoms): 960 s on 32 vCPUs (Intel Xeon).", "convergence of saddles, with the descents to their ends, by B3LYP-D4 in C-PCM water, in PySCF, 6 runs (29 atoms): 702 to 1,629 s each on 8 vCPUs (AMD EPYC, Intel Xeon).", "relaxation of the lowest candidates by B3LYP-D4 in C-PCM water, in PySCF, 4 runs (29 atoms): 97 to 610 s each on 8 vCPUs (AMD EPYC, Intel Xeon).", "vibrations by B3LYP-D4 in C-PCM water, in PySCF, 6 runs (18 to 29 atoms): 253 to 1,349 s each on 16 vCPUs (AMD EPYC, Intel Xeon).", "def2-TZVPD single points in PySCF, in four functionals in SMD water, and in ωB97M-V also in C-PCM and a vacuum, 12 runs (2 to 29 atoms): 11 to 1,623 s each on 4 vCPUs (AMD EPYC, Intel Xeon).", "search by a learned potential (OrbMol-v2) plus a model of solvation, 3 runs (11 to 18 atoms): 19 to 238 s each on 16 vCPUs (AMD EPYC, Intel Xeon).", "relaxation of the lowest candidates by B3LYP-D4 in C-PCM water, in PySCF, 5 runs (2 to 18 atoms): 12 to 383 s each on 4 vCPUs (AMD EPYC, Intel Xeon).", "vibrations by B3LYP-D4 in C-PCM water, in PySCF, 4 runs (2 to 14 atoms): 7 to 375 s each on 4 vCPUs (AMD EPYC).", "search by a learned potential (OrbMol-v2) plus a model of solvation, 2 runs (2 to 6 atoms): 11 to 18 s each on 4 vCPUs (AMD EPYC)."]}